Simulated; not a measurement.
{"formula": "Ti4AlCO2", "space_group": "P6_3/mmc", "property": "electric field gradients and quadrupole couplings", "method": {"name": "r²SCAN", "program": "dft", "known_error": "In our tests on 74 crystals, 83 quadrupole couplings of various elements lay typically 10% from the measured ones, and within 25% four times in five, though small ones can be far off."}, "notes": ["The gradients are for atoms at rest. Vzz is the tensor's principal value of largest size. A coupling is the size of eQVzz/h, for the isotope's tabulated quadrupole moment Q (Stone, IAEA, INDC(NDS)-0833, 2021). A site's number counts its element's sites in the structure's order."], "caution": "Some of these results are doubtful; see the notes after them.", "structure": {"cell": {"a": 2.957, "c": 24.22}, "sites": [["Ti", "4e", 0, 0, 0.1599], ["Ti", "4f", "1/3", "2/3", 0.0487], ["Al", "2c", "1/3", "2/3", 0.25], ["C", "2a", 0, 0, 0], ["O", "4f", "1/3", "2/3", 0.6053]], "relaxed_in": "r²SCAN", "starting_structure": "a calculated one, made by putting other elements into a structure from the Materials Project or the Crystallography Open Database and relaxing it with the learned potential PET-OMat"}, "values": {"sites": {"Ti1": {"Vzz_1e21_V_per_m2": 1.32, "asymmetry": 0.0, "isotope": "49Ti", "quadrupole_coupling_size_MHz": 7.9, "highest_NQR_line_MHz": 1.69}, "Ti2": {"Vzz_1e21_V_per_m2": 0.62, "asymmetry": 0.0, "isotope": "49Ti", "quadrupole_coupling_size_MHz": 3.69, "highest_NQR_line_MHz": 0.791}, "Al": {"Vzz_1e21_V_per_m2": -3.9, "asymmetry": 0.0, "Vzz_axis": "along c", "isotope": "27Al", "quadrupole_coupling_size_MHz": 13.8, "highest_NQR_line_MHz": 4.15}, "C": {"Vzz_1e21_V_per_m2": 0.28, "asymmetry": 0.0}, "O": {"Vzz_1e21_V_per_m2": -0.47, "asymmetry": 0.0, "isotope": "17O", "quadrupole_coupling_size_MHz": 0.29, "highest_NQR_line_MHz": 0.087}}}, "ground_state": {"method": "r²SCAN", "program": "dft", "energy_above_hull_meV_per_atom": 59, "magnetic_order": "none"}, "notes_on_the_results": {"notes": ["By Löwdin's projections, Al's p orbital along the axis of Vzz holds 1.04 electrons, and the two across it 0.69 each on average. These counts move charge from anions to cations, so they compare only between sites with like neighbours, and to about 0.03 electron. In our tests such counts followed large changes of a gradient, but not always those of about 10%.", "At Ti1, Ti2, C and O, a coarser mesh of k-points may change the gradient by up to a quarter, or by 0.04 × 10²¹ V/m² where it is small."]}, "run_times": {"this_property": ["r²SCAN single point with electric field gradients (16 atoms, 1,323 k-points): 11 s on 16 vCPUs (AMD EPYC).", "r²SCAN single point with electric field gradients (16 atoms, 578 k-points): 19 s on 4 vCPUs (AMD EPYC).", "r²SCAN single point (16 atoms, 600 k-points): 31 s on 4 vCPUs (AMD EPYC).", "Together these used 6.3 vCPU-minutes."]}}